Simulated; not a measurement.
{"property": "capture of carriers at a defect's level", "host": "bixbyite In₂O₃", "formula": "In2O3", "space_group": "Ia-3", "defect": "Zn on a site of In", "symbol": "Zn_In", "level": "(0/-1)", "lies_on": "site 2 of In's 2 kinds (6 O at a mean 2.19 Å in the crystal)", "method": "Every value is calculated by DFT, and not measured, in our plane-wave PAW DFT code. Each is under its method's name: the screened hybrid HSE06; DD-r²SCAN, which is r²SCAN with a share of 1/ε∞ = 0.232 of unscreened exact exchange; the middle-range hybrid HISS; or plain r²SCAN, whose gap is too narrow. The cell has 160 sites, on r²SCAN's lattice, with one mean-value k-point and smooth cutoffs centred on 510 eV (HSE06 and HISS) and 540 eV (DD-r²SCAN and r²SCAN). Each charge's start came from a search of many sites, shapes and spins in r²SCAN and HSE06, on an earlier build. HSE06 relaxed those starts. To find two states that a downhill path joins, one charge's structure is then given the other charge and relaxed. Each method relaxed both states at those spins, and followed each along the line through the minima, with closed shells kept unpolarised. Lower electronic states were searched for at both minima's structures, and not at the other points. The points take a looser SCF tolerance than the default, which moved a test's energy by under 0.2 meV. Where the carrier leaves its orbital on the defect, the difference of the two curves is extended as a straight line. Levels have Kumagai and Oba's correction (Phys. Rev. B 89, 195205), and count from that method's own band edges. The ions beyond the cell are added, as a second vibration that a point charge displaces, to the relaxation energies, Huang–Rhys factors, light, barriers and cross-sections. Cross-sections follow Alkauskas, Yan and Van de Walle (Phys. Rev. B 90, 075202), on each method's anharmonic curves. All take HSE06's electron–phonon coupling with the bands within 26 meV of the edge, uncorrected for the cell's charge, and a point charge's Sommerfeld factor at HSE06's harmonic mean mass. That analysis is by our own code. There is no spin–orbit coupling, dispersion term, vibrational entropy or narrowing of the gap by vibrations.", "lab_check": {"result": "This kind missed most of the marks that were set before it was compared with measurements. Only its levels passed. The figures are HSE06's, mostly for Si, Ge and GaN, and no gate oxide or silicon nitride was checked.", "levels": "Passed in HSE06 and DD-r²SCAN, and missed in the other two. 55 of 57 were found, and missed by 0.13 eV on average (10% of the gap), and by up to 0.67. DD-r²SCAN's missed by 0.13, HISS's by 0.18 and r²SCAN's by 0.28. Differences within a host missed by 0.14 eV, which is 90% of their mean size, though those over 0.2 eV had the right sign in 93% of pairs. The only three in oxides (Ga₂O₃ and ZnO) were all about 0.4 eV too shallow (34 to 71% of their depth). HSE06's gaps of GaN and AlN are 8% too narrow, and the other hybrids' 5 to 16% too wide. Oxides' gaps may be further off.", "relaxation_energies": "Missed. 20 were too large by 0.17 eV on average (53% of the measured mean), as an offset and not a factor, and the other hybrids' were larger still. In GaN about 0.07 eV of that comes from how the measured ones are defined. Changes within a host were good to 28%, and those over 0.1 eV had the right sign in 96% of pairs. Ten phonon energies were 37% too low, largely as they leave out the ions beyond the cell.", "light": "Missed. All 16 energies were too low, by 0.45 eV on average (17%; DD-r²SCAN's missed by 12% and HISS's by 11%) and by up to 1.3 in ZnO, though changes over 0.2 eV within a host all had the right sign. Ten widths in GaN were within 11% on average, but their order was unreliable.", "cross_sections": "Missed badly. 30 of 44 got a value. The 16 that release under three times their relaxation energy were off by a median factor of 10, and by up to 10⁵. The other 14 were off by a median factor of about 6,000, and by up to 10¹⁰ or more, nearly all too low, as were all 7 at attractive centres.", "barriers": "Missed. The cross-sections' own had a value for only 11, which missed by 0.02 eV on average, or as much as their size. Of the 16 classical barriers on the curves, 8 were under 0.1 eV, and the rest were 0.12 to 2.3 eV. So a high barrier or a small cross-section here doesn't show that the real capture is slow."}, "known_error": "A random sample, of 69 levels of 25 defects, was repeated in HSE06 in a cell about twice as large, at one k-point. In gaps over 2 eV the levels moved by 0.3% of the gap on average, the relaxation energies by 1.5% of their mean and the barriers by 5% of theirs. In narrower gaps those were 1.3%, 7% and 27%, the last mostly in a few cases. Cross-sections typically moved under twofold, but at worst by over 10⁵ (in Ge). By the later, fuller set of those repeats, about one in nine distances between the minima, and one in seven Huang–Rhys factors, moved by 10% or more. Searching 26 crossings in all coordinates changed their barriers by about 20% of their mean, and lowered 5 by over 0.1 eV. In a small cell, VASP's HSE06 repeated 172 sums of the two relaxation energies to 0.3% of their mean in the wider gaps, and to 0.5% in the narrower. In one more it ended in another electronic state, and was 55% higher. A barrier that rests on an extended curve is rough. Searching 61 defects again, with three times the random moves, found a lower state at 7 of their 183 stable charges (4%).", "definitions": "Q is the mass-weighted distance along the straight line from the higher charge's minimum (x = 0) to the lower's (x = 1). A charge's relaxation energy is its energy at the other's structure above its own minimum. Its phonon energy is from the cell's curvature along Q about that minimum, and its Huang–Rhys factor counts the phonons in its relaxation. A barrier on the curves is the least classical energy at which the two states meet, with the carrier at its band's edge. Tunnelling or a crossing off the line can make a real activation energy far lower, and a repulsive centre's field adds to it. Marcus's is (released − λ)²/4λ, for the mean relaxation energy λ, where the two are within twofold. A capture is inverted if it releases more than the final charge's relaxation energy. Light's energies are vertical ones, between the level and that band's edge. They're given where they lie in the gap and both charges keep the carrier on the defect, and don't show that it glows. A width is at half height, for a Gaussian. It takes one vibration along the line for all those in the cell, and so is narrower than they would give wherever soft and stiff ones both take part. A cross-section is for direct capture by many phonons alone, into one final structure, and is the coefficient over √(3kT/m), with the density-of-states mass. It leaves out capture through excited or hydrogen-like states, other vibrations, Auger capture and light, so a real one can be far larger. The carrier is taken to be in its band, though many oxides trap holes by themselves. A host's atom between the sites, with an empty site beside it, has sometimes just swung aside by about 1 Å, with its bonds whole. A small v is a vacancy.", "notes_with_values_in_HSE06_unless_they_name_another_method": ["In this host HSE06 traps a hole with no defect, about 0.12 eV from its band's edge. So a defect binds one only by as much as its level is deeper than that.", "Some of these results are doubtful; see the notes after them."], "band_gap_eV": {"HSE06": 2.6, "DD-r²SCAN": 3.52, "HISS": 3.55, "r²SCAN": 1.67}, "level_above_valence_band_eV": {"HSE06": 0.81, "DD-r²SCAN": 1.3, "HISS": 1.24, "r²SCAN": 0.52}, "distance_between_the_minima_u½Å": {"HSE06": 2.5, "DD-r²SCAN": 3.11, "HISS": 3.39, "r²SCAN": 1.32}, "longest_move_of_an_atom_Å": {"HSE06": 0.2, "DD-r²SCAN": 0.26, "HISS": 0.29, "r²SCAN": 0.1}, "part_of_each_relaxation_energy_from_ions_beyond_the_cell_eV": 0.22, "states": [{"charge": 0, "net_spin_μB": 1, "structure_in_HSE06": "One Zn lies on a 6-fold site of In, with 6 O at 2.10 to 2.20 Å.", "relaxation_is_a_rough_one_from_an_extended_curve_in": "r²SCAN", "relaxation_energy_eV": {"HSE06": 0.58, "DD-r²SCAN": 0.73, "HISS": 0.95, "r²SCAN": 0.42}, "phonon_energy_meV": {"HSE06": 25, "DD-r²SCAN": 26, "HISS": 27, "r²SCAN": 32}, "Huang_Rhys_factor": {"HSE06": 17.0, "DD-r²SCAN": 22.0, "HISS": 30.0, "r²SCAN": 9.3}}, {"charge": -1, "net_spin_μB": 0, "structure_in_HSE06": "One Zn lies on a 6-fold site of In, with 6 O at 2.09 to 2.25 Å.", "relaxation_energy_eV": {"HSE06": 1.1, "DD-r²SCAN": 1.37, "HISS": 1.52, "r²SCAN": 0.5}, "phonon_energy_meV": {"HSE06": 36, "DD-r²SCAN": 35, "HISS": 34, "r²SCAN": 37}, "Huang_Rhys_factor": {"HSE06": 28.0, "DD-r²SCAN": 36.0, "HISS": 41.0, "r²SCAN": 11.0}}], "electron_capture": {"reaction": "Zn_In(0) + e⁻ → Zn_In(-1)", "centre": "neutral", "energy_released_eV": {"HSE06": 1.79, "DD-r²SCAN": 2.22, "HISS": 2.31, "r²SCAN": 1.14}, "barrier_on_the_curves_eV": {"HSE06": 0.07}, "Marcus's_barrier_eV": {"HSE06": 0.27, "DD-r²SCAN": 0.33, "HISS": 0.24, "r²SCAN": 0.25}, "emitted_light_eV": {"HSE06": 0.7, "DD-r²SCAN": 0.85, "HISS": 0.79, "r²SCAN": 0.64}, "its_width_at_0_K_eV": {"HSE06": 0.55, "DD-r²SCAN": 0.54, "HISS": 0.54, "r²SCAN": 0.39}, "absorbed_light_that_frees_the_carrier_eV": {"HSE06": 2.37, "DD-r²SCAN": 2.95, "HISS": 3.26}, "doubts_on_the_cross_section": "The coupling along the line is very weak, as it is where symmetry forbids it, so other vibrations, or a band just past the edge, may carry the capture.", "direct_multiphonon_cross_section_at_300_K_cm²": {"HSE06": 2.6e-20, "DD-r²SCAN": 9.8e-21, "HISS": 1.7e-20, "r²SCAN": 1.9e-21}, "its_range_among_the_hybrids_in_decades": 0.4, "in_HSE06": {"coupling_eV_per_u½Å": 0.0002, "coupling_taken_at": "Zn_In(-1)", "Sommerfeld_factor_at_300_K": 1.0, "coefficient_at_300_K_cm³_per_s": 6.4e-13, "cross_section_cm²": {"150 K": 1.5e-20, "450 K": 3.3e-20}, "its_activation_energy_near_300_K_eV": 0.02}}, "hole_capture": {"reaction": "Zn_In(-1) + h⁺ → Zn_In(0)", "centre": "attractive", "energy_released_eV": {"HSE06": 0.81, "DD-r²SCAN": 1.3, "HISS": 1.24, "r²SCAN": 0.52}, "barrier_rests_on_an_extended_curve_in": "HSE06, DD-r²SCAN, HISS and r²SCAN", "barrier_on_the_curves_eV": {"HSE06": 0.04, "DD-r²SCAN": "0.1 to 0.3, by where the extension begins", "HISS": 0.01, "r²SCAN": 0.01}, "Marcus's_barrier_eV": {"HSE06": 0.0, "DD-r²SCAN": 0.02, "HISS": 0.0, "r²SCAN": 0.0}, "emitted_light_eV": {"HSE06": 0.23, "DD-r²SCAN": 0.57, "HISS": 0.29}, "its_width_at_0_K_eV": {"DD-r²SCAN": 0.33}, "absorbed_light_that_frees_the_carrier_eV": {"HSE06": 1.91, "DD-r²SCAN": 2.67, "HISS": 2.75, "r²SCAN": 1.03}, "doubts_on_the_cross_section": "A value over 8.5e-15 cm² passes what s-wave scattering allows at 300 K, so it only shows that the capture is very fast.", "direct_multiphonon_cross_section_at_300_K_cm²": {"HSE06": 4.7e-12, "HISS": 1.2e-11, "r²SCAN": 3e-12}, "its_range_among_the_hybrids_in_decades": 0.4, "in_HSE06": {"coupling_eV_per_u½Å": 0.079, "coupling_taken_at": "Zn_In(0)", "Sommerfeld_factor_at_300_K": 33.0, "coefficient_at_300_K_cm³_per_s": 2.5e-05, "cross_section_cm²": {"150 K": 8.2e-12, "450 K": 3.6e-12}, "its_activation_energy_near_300_K_eV": -0.02}}, "agreement_between_methods": {"the_level_lies": {"in the gap's lower half": "HSE06, DD-r²SCAN, HISS and r²SCAN"}, "the_lower_barrier_on_the_curves_is": {"neither, within 0.05 eV or both too high": "HSE06", "the hole's": "HISS and r²SCAN"}, "the_electron's_capture_is": {"inverted": "HSE06, DD-r²SCAN, HISS and r²SCAN"}, "the_hole's_capture_is": {"inverted": "HSE06, DD-r²SCAN, HISS and r²SCAN"}, "range_of_λ_among_the_hybrids_as_percent_of_its_mean": 38}, "atoms_in_HSE06": {"orbital_that_takes_the_carrier": "By Löwdin's projections at x = 0.5 and one k-point, which can make like atoms differ, it has 32% on O2 (mostly p) and 32% on O1 (mostly p), and 4% on the half of the atoms that is furthest from the defect.", "bonds_and_near_distances_that_change_most_Å_from_0_to_-1": ["O1–O2 2.55 → 2.93", "In2–O1 2.419 → 2.196", "In1–O2 2.418 → 2.195", "O4–Zn1 2.138 → 2.255", "O3–Zn1 2.137 → 2.254", "O1–In3 2.246 → 2.179", "O2–In4 2.247 → 2.179"], "columns": "atom | place at x = 0, in Å from the defect's middle | move to x = 1, in Å | moments at x = 0 and 1, in μB | Bader charges likewise", "nearest_atoms": ["Zn1 | 0.00 0.00 0.00 | 0.00 0.00 0.13 | 0.01 0.00 | 1.39 1.38", "O1 | -0.84 -0.96 1.67 | -0.12 -0.15 -0.05 | 0.42 0.00 | -1.07 -1.31", "O2 | 0.84 0.96 1.67 | 0.12 0.15 -0.05 | 0.42 0.00 | -1.07 -1.31", "O3 | -1.40 -1.19 -1.10 | -0.02 -0.02 -0.04 | 0.01 0.00 | -1.30 -1.31", "O4 | 1.40 1.19 -1.10 | 0.02 0.02 -0.04 | 0.01 0.00 | -1.30 -1.31", "O5 | -1.36 1.58 -0.71 | 0.00 -0.01 0.02 | 0.00 0.00 | -1.31 -1.31", "O6 | 1.36 -1.58 -0.71 | 0.00 0.01 0.02 | 0.00 0.00 | -1.31 -1.31", "In1 | 2.18 2.51 0.39 | -0.01 -0.02 0.04 | 0.01 0.00 | 1.96 1.97", "In2 | -2.18 -2.51 0.39 | 0.01 0.02 0.04 | 0.01 0.00 | 1.96 1.97", "In3 | -2.53 -0.31 3.00 | 0.02 -0.04 -0.05 | 0.00 0.00 | 1.97 1.96", "In4 | 2.54 0.31 3.00 | -0.02 0.04 -0.05 | 0.00 0.00 | 1.97 1.96"]}, "curves_in_HSE06": {"columns": "x | Q in u½Å | the cell's energy in eV above its own minimum, of Zn_In(0) | of Zn_In(-1). Brackets mark a point that the curve leaves out, as one charge's electrons are changing their state there or before it, and a dash one that wasn't obtained.", "points": ["-1.96 | -4.90 | (2.473) | –", "-1.51 | -3.78 | 1.436 | (4.525)", "-1.05 | -2.61 | 0.630 | (3.419)", "-0.57 | -1.42 | 0.171 | 2.096", "0.00 | 0.00 | 0.000 | 0.875", "0.25 | 0.62 | 0.028 | 0.500", "0.50 | 1.25 | 0.104 | 0.226", "0.75 | 1.87 | 0.215 | 0.058", "1.00 | 2.50 | 0.354 | 0.000", "1.39 | 3.48 | (0.675) | 0.152", "1.77 | 4.42 | – | 0.622", "2.13 | 5.33 | – | 1.429", "2.49 | 6.21 | – | 2.638"]}, "host_crystal": {"primitive_cell_Å": ["5.0785 5.0785 5.0785", "5.0785 -5.0785 -5.0785", "-5.0785 5.0785 -5.0785"], "supercell_matrix": [[-1, 1, 0], [-1, -1, -2], [-1, -2, -1]], "nearest_image_Å": 14.4, "means_over_directions_in_r²SCAN": {"optical_permittivity": 4.31, "static_permittivity": 10.5, "mean_longitudinal_optical_phonon_meV": 70}, "masses_of_one_band_and_valley_in_HSE06": {"electron": {"density_of_states": 0.22, "harmonic_mean": 0.22}, "hole": {"density_of_states": 5.0, "harmonic_mean": 4.4}}}, "notes_on_the_results": {"notes_with_values_in_HSE06_unless_they_name_another_method": ["This Zn_In(0) lies 0.08 eV above the lowest that was found at that charge, and so is metastable. The level between the two charges' lowest states is at 0.89 eV from the valence band's edge.", "The search for starts, in HSE06 or r²SCAN, met a state well under its own lowest Zn_In(0), at this charge or another, in which the host had rearranged further or another defect had formed. That state wasn't taken as a start.", "In HISS the carrier changes its orbital on the defect between the minima. The curves keep to one orbital, so barriers beyond that change are less sure."]}, "run_times": ["HSE06 relaxation and search for lower electronic states in our DFT code, 3 runs (160 atoms): 22 to 30 s each on one H100.", "HSE06 in our DFT code: both charges' relaxations, the points of both curves, and the searches for lower electronic states (160 atoms): 200 s on one H100.", "HSE06 relaxation of the perfect supercell, and band edges in the primitive cell, in our DFT code (160 atoms): 18 s on one H200.", "HSE06 electron–phonon couplings with the band edges in our DFT code (160 atoms): 253 s on one H100.", "DD-r²SCAN in our DFT code: both charges' relaxations, the points of both curves, and the searches for lower electronic states (160 atoms): 313 s on one H100.", "DD-r²SCAN relaxation of the perfect supercell, and band edges in the primitive cell, in our DFT code (160 atoms): 17 s on one H100.", "HISS in our DFT code: both charges' relaxations, the points of both curves, and the searches for lower electronic states (160 atoms): 303 s on one H100.", "HISS relaxation of the perfect supercell, and band edges in the primitive cell, in our DFT code (160 atoms): 38 s on one H200.", "r²SCAN in our DFT code: both charges' relaxations, the points of both curves, and the searches for lower electronic states (160 atoms): 967 s on 32 vCPUs (AMD EPYC 9755).", "r²SCAN relaxation of the perfect supercell, and band edges in the primitive cell, in our DFT code (160 atoms): 28 s on 32 vCPUs (AMD EPYC)."]}